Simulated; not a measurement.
{"material": "amorphous Si₆₁Ti₃₀Nb₉ oxide", "family": "optical oxide films and glasses", "design": {"base": "Si", "second": "Nb", "second_percent": 9, "third": "Ti", "third_percent": 30, "fourth": null, "fourth_percent": 0}, "nominal_atomic_percent": {"Nb": 2.96, "O": 67.16, "Si": 20.03, "Ti": 9.85}, "method": "The learned potential PET-MAD-S 1.6 cooled 6 melts of about 98 atoms (starting temperature 3800 to 4400 K) at 83 to 97 K/ps, with its pressure corrected to DFT's, to 45% of their starting temperature, and then to 300 K in a few ps. r²SCAN+rVV10 then relaxed each glass's atoms and volume at 0 K. Springs kept the hot anions from pairing. So fast a quench leaves more disorder than a real glass has, and the composition may really crystallise or unmix. VASP then calculated the cells in r²SCAN+rVV10 at one k-point, without spin. A learned potential proposes how the ions follow a strain or a field, and directions in which it slides are pinned. That can leave one cell's modulus a fifth too high. The moduli are Voigt's averages, an upper bound. Neighbours are counted within 1.32 times the cation's usual distance to its three nearest anions, and their means are over the cations. The mean bond length averages each kind of bond's median. The formation energy is from the elements' crystals and molecules, with no correction. The electrons' responses are plain r²SCAN's. The spectrum is of independent electrons on a finer mesh, with the empty bands raised by HSE06's shift. Tauc's line is fitted where α is 30,000 to 200,000 per cm, and no gap is given where it ends well below the cells' lowest transitions. The index is at 633 nm, from ε∞ in a finite field, with that spectrum's dispersion.", "check_against_measurements": {"summary": "Against measurements on dense films and bulk glasses of oxides and oxynitrides, this method's mean error, and its root-mean-square error in a change, were: density 1% low and 5% (45 cases); Young's modulus 18% low and 21% (29 cases); index 1% high and 3% (34 cases); dielectric constant κ 3% low and 37% (76 cases); Tauc gap 13% low and 23% (31 cases, and 1 with no value). Over amorphous materials of all sorts, they were 1% high and 2% for 50 bond lengths, and 1% high and 13% for 53 coordination numbers. No formation energy or thermal conductivity was compared.", "properties": {"density": {"bar": "met", "least_change_taken_as_resolved": "12%"}, "Young's modulus": {"bar": "missed, with an error in a change of 21% (23% among films), against a bar of 11% and 64% for predicting no change", "least_change_taken_as_resolved": "26%"}, "refractive index": {"bar": "missed, with an error in a change of 4.1% among films, against a bar of 3.5% and 19% for predicting no change", "least_change_taken_as_resolved": "7%"}, "dielectric constant κ": {"bar": "missed, with an error in a change of 37% (45% among films), against a bar of 15% and 90% for predicting no change", "least_change_taken_as_resolved": "57%"}, "Tauc gap": {"bar": "missed, with an error in a change of 23%, against a bar of 9% and 39% for predicting no change", "least_change_taken_as_resolved": "26%"}, "mean bond length": {"bar": "missed, with an error in a change of 2.7% among films, against a bar of 2% and 22% for predicting no change", "least_change_taken_as_resolved": "4%"}, "mean coordination number": {"bar": "missed, with an error in a change of 13% (15% among films), against a bar of 10% and 69% for predicting no change", "least_change_taken_as_resolved": "17%"}}}, "density_g_per_cm3": {"mean": 2.72, "standard_error": 0.034, "cells": 6}, "youngs_modulus_gpa": {"mean": 61.003, "standard_error": 1.393, "cells": 6}, "refractive_index": {"mean": 1.715, "standard_error": 0.015, "cells": 4}, "static_dielectric_constant": {"mean": 7.022, "standard_error": 0.347, "cells": 4}, "tauc_gap_ev": {"mean": 4.708, "standard_error": 0.139, "cells": 4}, "mean_coordination": {"mean": 4.268, "standard_error": 0.034, "cells": 6}, "mean_bond_length_angstrom": {"mean": 1.719, "standard_error": 0.003, "cells": 6}, "formation_energy_ev_per_atom": {"mean": -3.023, "standard_error": 0.004, "cells": 6}, "neighbours": {"Nb": {"O": {"number": 5.111, "median_distance_angstrom": 1.917}}, "O": {"Nb": {"number": 0.232, "median_distance_angstrom": 1.917}, "Si": {"number": 1.194, "median_distance_angstrom": 1.622}, "Ti": {"number": 0.66, "median_distance_angstrom": 1.824}}, "Si": {"O": {"number": 4.017, "median_distance_angstrom": 1.622}}, "Ti": {"O": {"number": 4.517, "median_distance_angstrom": 1.824}}}, "spectrum": {"note": "Near and below the gap it includes the defect states that so fast a quench leaves.", "photon_energy_ev": [3.7, 4.2, 4.7, 5.2, 5.7, 6.2, 6.7, 7.2, 7.7], "epsilon_2": [0.0, 0.002, 0.035, 0.47, 1.616, 2.203, 2.283, 2.228, 2.207]}, "notes_on_the_results": {"remarks": ["HSE06's highest filled and lowest empty levels at Γ, which may be a defect's, lie 4.92, 4.49, 4.80, 4.22 eV apart in the cells. It puts the six levels on each side of the gap 1.22 eV further apart, on average, than r²SCAN does.", "Tauc's line is fitted to the cells' mean r²SCAN spectrum of independent electrons, raised by that much, where α is 30,000 to 200,000 cm⁻¹. α first reaches 10,000 cm⁻¹ at 4.85 eV and 100,000 cm⁻¹ at 5.35 eV.", "The cells' own indices are 1.677, 1.711, 1.750, 1.723, and those cells' mean density is 2.702 g/cm³."]}, "run_times": ["melt and quench on the learned potential PET-MAD-S 1.6, 6 runs (97 to 104 atoms): 6,606 to 7,004 s each on 4 vCPUs (AMD EPYC).", "r²SCAN+rVV10 relaxation in VASP, 6 runs (97 to 104 atoms): 339 to 2,390 s each on 16 vCPUs (AMD EPYC, Intel Xeon).", "r²SCAN response to a field in VASP, 4 runs (97 to 98 atoms): 1,166 to 3,237 s each on 16 vCPUs (AMD EPYC, Intel Xeon).", "r²SCAN+rVV10 force constants in VASP, 4 runs (97 to 98 atoms): 505 to 944 s each on 16 vCPUs (AMD EPYC, Intel Xeon).", "r²SCAN+rVV10 elastic constants in VASP, 6 runs (97 to 104 atoms): 794 to 1,417 s each on 16 vCPUs (AMD EPYC, Intel Xeon).", "HSE06 levels in VASP, 4 runs (97 to 98 atoms): 190 to 211 s each on 16 vCPUs (AMD EPYC, Intel Xeon).", "r²SCAN optical spectrum in VASP, 4 runs (97 to 98 atoms): 462 to 816 s each on 16 vCPUs (AMD EPYC, Intel Xeon).", "r²SCAN response to a field in VASP (again, by damped steps, as the Born charges had missed their sum rule), 2 runs (97 to 98 atoms): 2,424 to 2,597 s each on 16 vCPUs (AMD EPYC)."]}